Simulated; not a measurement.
{"formula": "Dy2O3", "space_group": "Ia-3", "property": "thermal expansion", "method": {"name": "the quasi-harmonic approximation to first order (Grüneisen's relation), by finite displacements in r²SCAN", "program": "Our DFT code for the forces and stresses, with our own scripts for the phonons and their sums", "known_error": "In our test of r²SCAN on 31 insulators without moments, mostly simple and all bonded in three dimensions, the mean coefficient near 300 K was typically 9% from the measured one, and nine in ten were within 20%."}, "notes": ["The phonons are frozen waves at one special wavevector, in a supercell of 80 atoms, with the crystal pulled and pushed by up to 0.8%.", "The modes and the stiffness are kept as at 0 K, so above 300 K a real crystal's coefficient usually rises further than these do.", "The full quasi-harmonic approximation, which lets the crystal soften as it swells and here, as a simplification, takes each frequency as a straight line in the strain, tends to overshoot in insulators.", "In our test, a finer set of wavevectors typically moved the Grüneisen parameter of a group of modes by under 0.1, but by up to 0.4, and its mean frequency by up to 6%.", "The listed modes are at the volume of 0 K, and their Grüneisen parameters are for pressure from all sides. A single mode's is less sure than a group's, above all at a low frequency.", "Left out are defects, melting and other changes of phase, and any anharmonicity beyond the modes' shift with strain.", "A mean coefficient is over the directions, and at one temperature unless a range is named. The bulk moduli are Reuss's bound. Those at 0 and 300 K are the static lattice's at those temperatures' volumes, so they have only the softening that comes from swelling. The modes are grouped by frequency, and their Grüneisen parameters are weighted by heat capacity. Those, the thermal pressures and any compliances are at the volume of 0 K with zero-point motion, and the mean coefficient is the thermal pressure over three times the modulus there.", "Our tests of these vibrations against measurement had no crystal with a partly filled 4f shell in the core.", "The remaining notes are on the crystal's structure and ground state.", "Dy is calculated as trivalent, with its 4f electrons held in the core, so their moment and levels are left out. Its PAW file is pslibrary's, regenerated with an added f projector that was set by agreement with VASP.", "The gap in r²SCAN is usually too narrow, but the 4f levels that are left out, above all Pr's and Tb's, can really lie inside a wide gap, and make the real one narrower still."], "caution": "The crystal's structure or ground state is in some doubt; see the notes after the results.", "structure": {"cell": {"a": 10.598}, "sites": [["Dy", "8a", 0, 0, 0], ["Dy", "24d", 0.2825, 0, 0.25], ["O", "48e", 0.0986, 0.141, 0.6295]], "relaxed_in": "r²SCAN", "starting_structure": "a calculated one from the Materials Project"}, "values": {"mean_linear_expansion_at_300_K_1e-6_per_K": 6.3, "mean_linear_expansion_by_temperature_1e-6_per_K": {"100 K": 2.3, "200 K": 5.0, "300 K": 6.3, "400 K": 7.0, "500 K": 7.3, "700 K": 7.6, "1000 K": 7.8, "1300 K": 7.9}, "mean_linear_expansion_from_300_to_1000_K_1e-6_per_K": 7.4, "fully_quasi_harmonic_expansion_at_300_K_1e-6_per_K": 6.5, "mean_gruneisen_parameter_at_300_K": 1.28, "mean_frequency_by_third_of_the_modes_cm-1": {"lowest": 122, "middle": null, "highest": 485}, "gruneisen_parameter_by_third_of_the_modes": {"lowest": 0.8, "middle": 1.7, "highest": 1.4}, "part_of_mean_expansion_by_third_of_the_modes_1e-6_per_K": {"lowest": 1.6, "middle": 2.9, "highest": 1.9}, "thermal_pressure_at_300_K_MPa_per_K": 2.9, "zero_point_swelling_percent_of_volume": 0.57, "volume_at_300_K_Å3_per_atom": 15.01, "density_at_300_K_g_per_cm3": 8.25, "static_bulk_modulus_GPa": 156, "bulk_modulus_at_0_K_GPa": 153, "bulk_modulus_at_300_K_GPa": 151, "heat_capacity_at_constant_pressure_at_300_K_J_per_K_mol_atoms": 20.6, "specific_heat_at_300_K_J_per_g_K": 0.276, "calculated_wavevectors": [{"at": "H", "modes_as_cm-1_and_gruneisen_parameter": [[77, 0.1], [77, 0.1], [77, -0.1], [77, -0.1], [77, -0.1], [85, -0.6], [85, -0.6], [85, -0.6], [86, 0.9], [91, 0.9], [94, 0.9], [94, 0.9], [94, 0.8], [94, 0.8], [94, 0.8], [107, 0.8], [107, 0.8], [107, 0.6], [107, 0.6], [107, 0.6], [129, 1.6], [129, 1.6], [129, 1.6], [135, 1.2], [140, 1.4], [140, 1.4], [140, 1.4], [148, 1.3], [148, 1.3], [148, 1.3], [152, 1.1], [152, 1.1], [152, 1.1], [158, 1.0], [173, 1.33], [173, 1.33], [173, 1.33], [178, 1.18], [178, 1.18], [178, 1.18], [191, 1.31], [191, 1.31], [195, 1.39], [195, 1.39], [205, 1.82], [211, 1.76], [211, 1.76], [211, 1.76], [270, 1.38], [276, 1.73], [276, 1.73], [285, 1.74], [285, 1.74], [285, 1.74], [297, 2.07], [297, 2.07], [297, 2.07], [313, 1.59], [313, 1.59], [313, 1.59], [319, 1.9], [319, 1.9], [331, 1.56], [331, 1.56], [331, 1.56], [336, 1.73], [336, 1.73], [341, 1.93], [341, 1.93], [341, 1.93], [366, 1.9], [366, 1.9], [366, 1.9], [368, 1.5], [372, 1.45], [372, 1.45], [373, 1.65], [373, 1.65], [373, 1.65], [383, 2.04], [395, 1.56], [395, 1.56], [395, 1.56], [397, 1.32], [397, 1.32], [397, 1.32], [405, 1.67], [405, 1.67], [405, 1.67], [417, 0.9], [417, 0.9], [417, 0.9], [422, 1.16], [427, 1.68], [453, 1.86], [453, 1.86], [464, 1.7], [464, 1.7], [464, 1.7], [473, 1.77], [473, 1.77], [473, 1.77], [479, 1.79], [479, 1.79], [516, 1.03], [516, 1.03], [516, 1.03], [558, 1.37], [560, 1.35], [560, 1.35], [560, 1.35], [566, 1.38], [566, 1.38], [566, 1.38], [576, 1.25], [576, 1.25], [576, 1.25], [604, 1.39], [604, 1.39], [604, 1.39]]}]}, "measured": ["The measured bulk modulus is 150.6 GPa, extrapolated to zero porosity, at room temperature, by sonic resonance, on polycrystals (quoted by Munro, NISTIR 6853, 2002).", "The measured heat capacity is 23.26 J/(K·mol of atoms), at 298 K (quoted by the CRC Handbook of Chemistry and Physics, 2000).", "The measured mean linear thermal expansion is 8.13 × 10⁻⁶/K, from 298 to 1,273 K, by interferometry, on a high-purity sample (Wilfong et al., Bureau of Mines Report of Investigations 6180, 1962).", "A measured heat capacity also includes any share of the spins.", "Measured: Grüneisen parameter 1.214 (Mn2O3 type, polycrystal, 298 K).", "Measured: bulk modulus 144 GPa (powder, sonic resonance).", "Measured: bulk modulus 150 GPa (293 K).", "Measured: density 8 g/cm³.", "Measured: density 8300 kg/m³.", "Measured: heat capacity 116.3 J/(mol K) (298.15 K, evaluated compilation).", "Measured: heat capacity 116.3 J/(mol K) (298 K).", "Measured: linear thermal expansion coefficient 8.1 10⁻⁶/K (298 to 933 K, approximate, one value for several rare-earth oxides).", "Measured: linear thermal expansion coefficient 8.1 10⁻⁶/K (C-type rare earth, 298 to 933 K, approximate, common value for several rare-earth oxides).", "Measured: volume 15.01 Å³/atom (diffraction)."], "ground_state": {"method": "r²SCAN", "program": "our DFT code", "energy_above_hull_meV_per_atom": 0, "magnetic_order_without_4f_moments": "none"}, "notes_on_the_results": {"notes": ["The wavevectors were chosen by the learned potential PET-OMat, which gives 7.2 × 10⁻⁶/K for the mean coefficient, on a structure that the potential relaxed and DFT didn't. In our tests on smaller cells such a set typically missed a denser one's mean coefficient by 1%, and one time in ten by 4%.", "The middle third of the modes may lie on both sides of a gap in the spectrum, and so has no mean frequency.", "Modes with a negative Grüneisen parameter cancel 2% of what the rest adds to the mean coefficient.", "In DFT the crystal has no imaginary mode at the wavevectors that were calculated for these numbers, near the volume that zero-point motion gives it. It is stable throughout the zone in the learned potential PET-OMat, on a structure that the potential relaxed and DFT didn't.", "The expansion and the heat capacity lack the part of the 4f electrons that are held in the core.", "A separate calculation of its harmonic spectrum, by frozen waves, found no imaginary mode at its own wavevectors.", "The remaining notes are on the crystal's structure and ground state.", "Only estimates put some other structures of this formula higher, so one may still be lower. They rest partly on a stored DFT result in VASP's r²SCAN+rVV10, shifted by a fit to the scale of our DFT code's r²SCAN, and partly on a structure that a learned potential relaxed, and DFT didn't."]}, "run_times": {"this_property": ["The learned potential PET-OMat, relaxation, and quasi-harmonic phonons in supercells (40-atom unit cell): 86 s on 16 vCPUs (Intel Xeon).", "Our DFT code, r²SCAN single point, 25 runs: from 6 s (40 atoms, 4×4×4 k-mesh) to 43 s (80 atoms, 12 k-points) on 16 vCPUs (AMD EPYC), summing to 9.1 min.", "Our DFT code, r²SCAN single point (40 atoms, 4×4×4 k-mesh): 22 s on 4 vCPUs (AMD EPYC).", "Together these used 2.8 vCPU-hours."]}}